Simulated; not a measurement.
{"formula": "SmPdAl", "space_group": "Pnma", "property": "plasma frequency and Fermi velocity", "method": {"name": "r²SCAN", "program": "Our DFT code and BoltzTraP2 26.3.1", "known_error": "In our tests on 28 metals, its plasma frequencies missed the measured ones by 13% in the median and were mostly too high, most of all in the magnets Fe and FeSn, at 1.7 and 2.6 times the measured."}, "notes": ["BoltzTraP2 interpolated the bands from 2550 irreducible k-points. The sums over the Fermi surface are at 300 K, without spin–orbit coupling. The plasma frequency is Drude's, unscreened. All electrons are taken to have one mean free path λ, which isn't calculated. Correlations that make electrons heavier are left out.", "The remaining notes are on the crystal's structure and ground state.", "Sm is calculated as trivalent, with its 4f electrons held in the core, so their moment and levels are left out. Its PAW file is pslibrary's, regenerated with an added f projector that was set by agreement with VASP."], "caution": "The crystal's structure or ground state is in some doubt; see the notes after the results.", "structure": {"cell": {"a": 7.039, "b": 4.503, "c": 7.77}, "sites": [["Sm", "4c", 0.0375, 0.25, 0.1777], ["Pd", "4c", 0.2781, 0.25, 0.8818], ["Al", "4c", 0.1407, 0.25, 0.5636]], "relaxed_in": "r²SCAN", "starting_structure": "a calculated one from the Materials Project"}, "values": {"plasma_frequency_eV": 3.14, "rms_fermi_velocity_1e5_m_per_s": 4.08, "resistivity_times_mean_free_path_1e-16_ohm_m2": 22.3, "lowest_plasma_frequency_eV": 2.59, "highest_plasma_frequency_eV": 3.56, "resistivity_times_mean_free_path_along_best_axis_1e-16_ohm_m2": 19.3, "resistivity_times_mean_free_path_along_worst_axis_1e-16_ohm_m2": 27.6}, "ground_state": {"method": "r²SCAN", "program": "our DFT code", "energy_above_hull_meV_per_atom": 0, "magnetic_order_without_4f_moments": "none"}, "notes_on_the_results": {"notes": ["The plasma frequency is 3.56 eV along b, 3.20 along a and 2.59 along c, with a root mean square of 3.14. On their own k-mesh, these sums have 0.47 states per eV and atom at the Fermi level.", "The resistivity times λ is 19.3 × 10⁻¹⁶ Ω m² along b, 21.5 along a and 27.6 along c, with a harmonic mean of 22.3.", "The remaining notes are on the crystal's structure and ground state.", "Learned potentials relaxed some other structures of this formula and put them higher, and DFT didn't calculate them, so one may still be lower."]}, "run_times": {"this_property": ["Our DFT code, r²SCAN single point with band energies, 11 runs (12 atoms, 200 k-points): from 11 s (bands at 69 k-points) to 30 s (bands at 959 k-points) on 16 vCPUs (AMD EPYC), summing to 3.5 min.", "BoltzTraP2, band interpolation and Boltzmann transport, 5 runs (12 atoms, 8 bands): from 5 s (69 irreducible k-points) to 47 s (2,550 irreducible k-points) on 4 vCPUs (AMD EPYC), summing to 74 s.", "Together these used 62 vCPU-minutes."]}}